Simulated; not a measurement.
{"formula": "CaCuAuP", "space_group": "P4/nmm", "property": "Bader charges", "method": {"name": "r²SCAN, with Bader's analysis of the density", "program": "our DFT code", "known_error": "In our tests on over 100 crystals, our DFT code's and VASP's mean charges of an element differed by 0.01 e in the median, and by about 0.3 e at most, in perchlorates, where our DFT code's match a calculation with all the electrons."}, "notes": ["A Bader charge is not an oxidation state: in a salt it's usually smaller, and in an alloy it also counts how the atoms share the space.", "Our own script averages the atoms' charges, and gives any maximum of the density on a bond between two like atoms of a non-metal or metalloid to those atoms.", "Electrons between the atoms, as in an electride, count as an atom's unless the density has a maximum there.", "The values leave out spin–orbit coupling."], "values": {"mean_charges_e": {"Ca": 1.44, "Cu": 0.2, "Au": -0.44, "P": -1.19}, "mean_basin_volumes_Å3": {"Ca": 13.3, "Cu": 12.3, "Au": 25.2, "P": 24.2}}, "structure": {"origin_choice": 2, "cell": {"a": 3.841, "c": 10.163}, "sites": [["Ca", "2c", 0.25, 0.25, 0.2482], ["Cu", "2a", 0.75, 0.25, 0], ["Au", "2b", 0.75, 0.25, 0.5], ["P", "2c", 0.25, 0.25, 0.8631]], "relaxed_in": "r²SCAN", "starting_structure": "a calculated one from the Alexandria database"}, "ground_state": {"method": "r²SCAN", "program": "our DFT code", "energy_above_hull_meV_per_atom": 71, "magnetic_order": "none"}, "run_times": {"this_property": ["Our DFT code, r²SCAN single point with Bader charges (8 atoms, 588 k-points): 21 s on 4 vCPUs (AMD EPYC)."]}}